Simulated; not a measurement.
{"formula": "PbSe", "space_group": "Fm-3m", "property": "a dopant's or impurity's charge states, levels and formation energy", "of": {"defect": "interstitial Ag"}, "series": ["Guests between the atoms in PbSe (Fm-3m)", "Ag between the atoms in different crystals"], "results": {"r²SCAN+rVV10": {"method": {"name": "r²SCAN+rVV10 supercell at one k-point, searched from several starting structures in PBEsol, corrected for its size, and set against HSE06's band edges, with the energies of the states that are stable or nearly so from a larger supercell of 128 atoms at four k-points", "program": "VASP 6.6.1 for the supercells and the alignment of the band edges, and our DFT code for the host's permittivities, gap in HSE06 and competing phases, with our own scripts for the search, the relaxations and the size correction", "known_error": "As it's run here, against 10 measured levels of interstitials (all in Si or Ge), this method was 0.08 eV off on average, or 7% of the gap (18% at worst), where guessing mid-gap is 27% off. Any that it didn't find in the gap (2) count as at its edge. That passed our mark. As it's run here, against 33 measured levels of 4d and 5d metals on a site (21 in Si or Ge), this method was 0.18 eV off on average, or 14% of the gap (35% at worst), and mostly too high, where guessing mid-gap is 26% off. Any that it didn't find in the gap (5) count as at its edge. That passed our mark. For impurities of all sorts it missed our pass mark in Ge, since it lacked over a fifth of the levels and it often mistook the change from one guest to another: 29 levels were 24% of the gap off on average, and mostly too high. The tests of the method as it's run here weren't blind: the calculation, and our rules for which values count, were refined after results on those cases had been seen, though nothing was fitted to them. Formation energies were checked only for 8 interstitial 3d metals in Si, and were 0.43 eV (16%) from measured ones on average, and mostly too low.", "formation_energies": "They are VASP's, all lowered by 0.04 eV, which is our DFT code's difference from it on single points at a charge of +1, each with its own elements. That is because VASP's PAW files here are lighter."}, "values": {"host_band_gap_in_HSE06_eV": 0.72, "stable_charges": [1, 0], "transition_levels": [{"charges": "+1/0", "rests_on": "a hydrogen-like model with r²SCAN's band mass", "above_valence_band_eV": 0.72, "below_conduction_band_eV": 0.0, "kind": "shallow donor"}], "formation_energy_with_fermi_level_at_valence_band_top_eV": {"+1": 0.72, "0": 1.44}, "formation_energy_with_fermi_level_in_mid_gap_eV": 1.08, "growth_for_these_energies": {"favours_the_defect": "most", "chemical_potentials_from_elements_at_0_K_eV": {"Ag": 0.0}, "in_equilibrium_with": ["elemental Ag"]}}, "bader_charges": {"method": "Bader's partition of r²SCAN+rVV10's density in our DFT code, on VASP's structures and spins, in units of e. They are usually much smaller than formal charges.", "by_the_cell's_charge": {"+1": {"guest": 0.22, "nearest_neighbours": [{"element": "Pb", "count": 4, "mean_charge": 0.93, "in_the_perfect_crystal": 0.96}, {"element": "Se", "count": 4, "mean_charge": -0.9, "in_the_perfect_crystal": -0.96}]}}}, "second_code": {"method": "Our DFT code repeated the stable states in r²SCAN+rVV10 as single points on VASP's structures and spins, with its own PAW files and its own energies of the elements. It then searched each for a lower electronic state, with the spin free and the atoms held. The structures, the band edges, any change in a larger supercell and any hydrogen-like estimate are taken from the first calculation, so those aren't checked.", "formation_energy_from_the_elements_in_mid_gap": {"VASP_eV": 1.12, "dft_eV": 1.08, "difference_as_percent": -3.4}, "search_by_charge": {"+1": "It found no state more than 0.05 eV lower."}}}, "HSE06": {"method": {"name": "HSE06 supercell at one k-point, with the atoms relaxed from where r²SCAN+rVV10 left them after a search in PBEsol, and corrected for its size, with r²SCAN+rVV10's changes of energy in a larger supercell of 128 atoms at four k-points", "program": "Our DFT code, after the semilocal runs in VASP 6.6.1, with our own scripts for the search, the relaxations and the size correction", "known_error": "As it's run here, against 9 measured levels of interstitials (all in Si or Ge), this method was 0.13 eV off on average, or 12% of the gap (28% at worst), where guessing mid-gap is 26% off. Any that it didn't find in the gap (2) count as at its edge. That missed our pass mark, since it lacked over a fifth of the levels. It gave no value for 1 more. As it's run here, against 33 measured levels of 4d and 5d metals on a site (21 in Si or Ge), this method was 0.12 eV off on average, or 10% of the gap (32% at worst), and mostly too high, where guessing mid-gap is 26% off. Any that it didn't find in the gap (6) count as at its edge. That passed our mark. For impurities of all sorts it missed our pass mark in Ge, since it lacked over a fifth of the levels and it often mistook the change from one guest to another: 30 levels were 24% of the gap off on average, and mostly too high. The tests of the method as it's run here weren't blind: the calculation, and our rules for which values count, were refined after results on those cases had been seen, though nothing was fitted to them."}, "values": {"host_band_gap_eV": 0.72, "stable_charges": [1, 0], "transition_levels": [{"charges": "+1/0", "rests_on": "a hydrogen-like model with r²SCAN's band mass", "above_valence_band_eV": 0.72, "below_conduction_band_eV": 0.0, "kind": "shallow donor"}]}}, "DD-RSH-CAM": {"method": {"name": "DD-RSH-CAM supercell at one k-point, with the atoms relaxed from where r²SCAN+rVV10 left them after a search in PBEsol, and corrected for its size, with r²SCAN+rVV10's changes of energy in a larger supercell of 128 atoms at four k-points", "program": "Our DFT code, after the semilocal runs in VASP 6.6.1, with our own scripts for the search, the relaxations and the size correction", "known_error": "As it's run here, against 9 measured levels of interstitials (all in Si or Ge), this method was 0.23 eV off on average, or 20% of the gap (54% at worst), and mostly too high, where guessing mid-gap is 26% off. Any that it didn't find in the gap (2) count as at its edge. That missed our pass mark, since it lacked over a fifth of the levels. It gave no value for 1 more. As it's run here, against 31 measured levels of 4d and 5d metals on a site (21 in Si or Ge), this method was 0.17 eV off on average, or 13% of the gap (32% at worst), and mostly too high, where guessing mid-gap is 25% off. Any that it didn't find in the gap (6) count as at its edge. That passed our mark. It gave no value for 2 more. For impurities of all sorts it missed our pass mark in Ge, since it lacked over a fifth of the levels and it often mistook the change from one guest to another: 30 levels were 23% of the gap off on average, and mostly too high. The tests of the method as it's run here weren't blind: the calculation, and our rules for which values count, were refined after results on those cases had been seen, though nothing was fitted to them."}, "values": {"host_band_gap_eV": 0.54, "stable_charges": [1, 0], "transition_levels": [{"charges": "+1/0", "rests_on": "a hydrogen-like model with r²SCAN's band mass", "above_valence_band_eV": 0.54, "below_conduction_band_eV": 0.0, "kind": "shallow donor"}]}}}, "agreement": "The functionals r²SCAN+rVV10, HSE06 and DD-RSH-CAM agree that this defect can turn positive (a donor level), and that it is stable at a charge of +1 and 0. A level counts here however deep it is, and needn't dope the crystal. The one level that can be compared is (+1/0): r²SCAN+rVV10, HSE06 and DD-RSH-CAM make it shallow by the same hydrogen-like model, and differ by under 1% of the gap. These results aren't independent: the hybrids start from r²SCAN+rVV10's structures and spins, or from each other's, and try no other charge, and r²SCAN+rVV10 takes HSE06's band edges.", "formation_energy_from_the_elements_in_mid_gap": {"about": "The guest comes from its element at 0 K, and any atom that it replaces returns to its own, so no compound limits their chemical potentials. The Fermi level is in the middle of HSE06's gap, and each method has its own lowest charge there. The elements have r²SCAN's structures and magnetic orders in each method, but for weak moments and moves worth under 0.05 eV, and any change that r²SCAN found in a larger supercell is added in each. Unless it's noted otherwise, the r²SCAN and rev-vdW-DF2 values are VASP's, shifted by our DFT code's difference from it on single points in r²SCAN. The HSE06 value comes from the same code and supercells as its levels, with no dispersion forces. The rev-vdW-DF2 value comes from single points in VASP on r²SCAN's structures and spins, at each charge within 0.5 eV of the lowest in r²SCAN. HSE06's and rev-vdW-DF2's formation energies haven't been checked against measurements.", "r²SCAN+rVV10": {"program": "VASP, shifted towards our DFT code", "charge": 1, "energy_eV": 1.08}, "HSE06": {"program": "our DFT code", "charge": 1, "energy_eV": 1.03, "by_charge_with_fermi_level_at_valence_band_top_eV": {"+1": 0.67}}, "rev-vdW-DF2": {"program": "VASP, shifted towards our DFT code", "charge": 1, "energy_eV": 1.14}, "agreement": {"on_the_sign": "they agree", "spread_eV": 0.11, "spread_as_percent_of_the_mean_size": 10}}, "explaining_quantities": {"about": "These are for the first supercell, and the charges that came out stable, except those whose energy is only an estimate. Each functional relaxes from the last one's structure, and stops once it's predicted to gain under 8 meV more (16 in r²SCAN, after its first step), so distances may be a few hundredths of an Å off its own minimum, or still the last one's. One k-point can split bonds that should be equal, by as much as 6% for a soft centre in a narrow gap, and so a splitting of that size doesn't show a real distortion. A guest's move off its site may be false too. Orbitals are Kohn–Sham ones at the supercell's one k-point, which misses the band edges, and count from that functional's own valence-band top with no correction for the cell's charge, so they aren't transition levels. The nearest atoms needn't all be bonded.", "host_band_edges_on_r²SCAN+rVV10's_structure_with_the_mean_potentials_aligned": {"r²SCAN+rVV10": {"valence_band_top_eV": 0.0, "conduction_band_bottom_eV": 0.57}, "HSE06": {"valence_band_top_eV": -0.12, "conduction_band_bottom_eV": 0.6}}, "host_static_permittivity_in_r²SCAN_principal_values": [215.4, 215.4, 215.4], "r²SCAN+rVV10": {"moments_and_shares": "within VASP's atomic spheres", "by_charge": {"+1": {"no_atom_moved_in_this_functional": true, "nearest_atoms_Å": {"Se": [2.67, 2.68, 2.7, 2.7], "Pb": [2.97, 2.97, 2.97, 2.98]}, "largest_move_of_a_host_atom_Å": 0.32, "the_cell's_moment_μB": 0, "highest_filled_orbital": {"eV": -0.34, "percent_on_the_guest": 2}, "lowest_empty_orbital": {"eV": 0.78, "percent_on_the_guest": 5}}}}, "HSE06": {"moments_and_shares": "Hirshfeld's and Voronoi's, in our DFT code", "by_charge": {"+1": {"nearest_atoms_Å": {"Se": [2.69, 2.7, 2.71, 2.71], "Pb": [2.99, 2.99, 2.99, 3.0]}, "largest_move_of_a_host_atom_Å": 0.34, "the_cell's_moment_μB": 0, "highest_filled_orbital": {"eV": -0.38, "percent_on_the_guest": 1}, "lowest_empty_orbital": {"eV": 0.96, "percent_on_the_guest": 3}}}}, "DD-RSH-CAM": {"moments_and_shares": "Hirshfeld's and Voronoi's, in our DFT code", "by_charge": {"+1": {"nearest_atoms_Å": {"Se": [2.7, 2.71, 2.73, 2.73], "Pb": [2.99, 2.99, 2.99, 3.0]}, "largest_move_of_a_host_atom_Å": 0.34, "the_cell's_moment_μB": 0, "highest_filled_orbital": {"eV": -0.41, "percent_on_the_guest": 1}, "lowest_empty_orbital": {"eV": 0.79, "percent_on_the_guest": 3}}}}}, "structure": {"host": {"relaxed_in": "r²SCAN+rVV10", "relaxed_by": "our DFT code", "cell": {"a": 6.141}, "sites": [["Pb", "4a", 0, 0, 0], ["Se", "4b", 0.5, 0.5, 0.5]], "starting_structure": "a measured one from the Crystallography Open Database"}, "defect_in_r²SCAN+rVV10": {"supercell_vectors_Å": [[9.211, 0.0, -9.211], [0.0, 9.211, -9.211], [9.211, 9.211, 0.0]], "the_16_nearest_atoms_from_the_guest_by_charge_Å": {"+1": [["Se", -1.54, 1.53, 1.55], ["Se", 1.57, 1.52, -1.56], ["Se", -1.53, -1.58, -1.56], ["Se", 1.56, -1.58, 1.53], ["Pb", -1.71, 1.7, -1.73], ["Pb", 1.73, 1.71, 1.71], ["Pb", -1.7, -1.74, 1.7], ["Pb", 1.72, -1.74, -1.71], ["Pb", -1.53, 4.58, 1.53], ["Pb", 1.55, 4.57, -1.55], ["Pb", -4.59, 1.52, 1.54], ["Pb", -1.54, 1.52, 4.59], ["Pb", -4.59, -1.57, -1.55], ["Pb", 1.55, -1.56, 4.59], ["Pb", 4.61, 1.52, -1.56], ["Pb", 1.56, 1.52, -4.61]]}}}, "notes": {"on all the methods": ["Charges from +3 to −1 were calculated, in a supercell of 54 atoms whose images lie 13.0 Å apart. There, at one mean-value k-point, away from Γ, VASP relaxed 48 defect structures with PBEsol, and then, with r²SCAN+rVV10, the best at each charge that the defect held. A relaxation stops, often at its first step in the second functional, once it is predicted to gain under 4 meV more in the first or 8 meV in the second (16 after its first step), and that gain is counted. One that runs out of steps may have up to 50 meV left. The size correction (after Kumagai and Oba) uses a static permittivity of over 200. Of the structures in PBEsol, 40 began from random places, at charges of +1 and 0, and six of these came to no usable end. An earlier best structure at each such charge was also relaxed further in PBEsol, towards a tolerance of 0.2 meV. Where PBEsol left other forms near the best there, the lowest few were relaxed in r²SCAN+rVV10 too. That stage found no clearly lower state that is counted. Since the first supercell's size can decide between close structures, one more of them, at a charge of +1, was relaxed in r²SCAN+rVV10 in a larger one too. No clearly lower state came of that.", "Only its likeliest places and some random ones were calculated, so a lower one may have been missed.", "A guest that takes a host atom's site, and leaves that atom between the others, can count as this defect too, but the search often misses such forms. The values aren't compared with those of the two as separate defects, which may cost less.", "Only the nearest neighbours are listed, so longer bonds may be left out.", "Every value leaves out spin–orbit coupling, which in r²SCAN+rVV10 narrows the host's gap by 0.54 eV (95%).", "The host was relaxed with its symmetry kept. On a coarser k-mesh that both codes took, VASP's gap with the supercell's PAW files differs from our DFT code's in HSE06 by +0.020 eV (+2.7%), and in DD-RSH-CAM by +0.061 eV (+11.4%). The conduction-band bottom is set by our DFT code's gap, so depths below it from VASP's cells would change by as much against VASP's own.", "DD-RSH-CAM's share of exact exchange comes from the electronic permittivity in r²SCAN, and wasn't made self-consistent. Fitted to the screening in the random-phase approximation on r²SCAN's bands, its inverse range is 1.19 Å⁻¹.", "Spin–orbit coupling closes the host's gap in r²SCAN, or nearly does, and may invert its bands, so that gap's change may understate how far the edges move.", "The search can still miss a lower structure. In 91 settled defects of a random sample, twelve further random starting structures at each charge that they held lowered the least energy at some Fermi level by over 0.1 eV in 11, in r²SCAN's first supercell. The median of those falls was 0.4 eV (17% of the gap), and the largest 1.9 eV. Counting unstable charges too, 27 of 424 states fell by over 0.1 eV. This record's search had one more round than was tested there, and how often that still misses a structure wasn't measured.", "To scale any error here, 0.1 eV is 14% of this crystal's gap in HSE06. The tests and other runs of ours that the methods' notes cite mostly used earlier builds of the programs."], "on r²SCAN+rVV10": ["Aligned by the mean electrostatic potential, HSE06's valence-band top lies 0.12 eV below r²SCAN+rVV10's, and its conduction-band bottom 0.03 eV above r²SCAN+rVV10's, whose gap is 0.57 eV with the supercell's settings. Unless it is said below, a deep level stays put while those edges move, so its depth changes by that edge's shift.", "With r²SCAN+rVV10, VASP also relaxed the states that are stable or nearly so in a larger supercell, of 128 atoms whose images lie 17.4 Å apart, and corrected them likewise. That changed their energies by −0.04 eV at +1 and +0.14 eV at 0. In that cell they and the perfect crystal were last relaxed with four k-points in place of one, which by itself changed their energies by up to 0.01 eV, except that a state with a trapped or a widely spread carrier kept one, and takes that change from a state without it. The results include those changes, while the structures are the first cell's. Any other charge takes the change of the nearest one that was repeated. Counting from the valence-band top, the first cell alone gave (+1/0) shallow, under 0.01 eV from the conduction-band bottom by a hydrogen-like model.", "The level (+1/0) is shallow: no deeper state of its electron was found by a search that began in PBEsol, and a hydrogen-like model with a calculated band mass of 0.17 free-electron masses binds it by under 0.01 eV.", "At a charge of +1, it has 4 Se at 2.67 to 2.70 Å and 4 Pb at 2.97 Å.", "Where Ag has a partly filled d or f shell, its levels are less sure, since r²SCAN misplaces such a shell.", "The chemical potentials rest on energies at 0 K in r²SCAN+rVV10, by our DFT code, of the elements, the host and any competing phases, each relaxed within its symmetry and searched for lower magnetic states in small cells. Those phases were picked from lists of known and predicted crystals by earlier calculations and learned potentials' estimates, so one may have been missed. Unmeasured cells that seem to be only the host with a little of the guest weren't counted."], "on HSE06": ["Our DFT code then relaxed the perfect cell and two of the defect's structures in HSE06, on the same lattice but without dispersion forces. The perfect cell's atoms hardly moved. The valence-band top is the perfect cell's highest level, moved by HSE06's step from its k-point to the true top, and the gap of 0.7 eV is HSE06's by our DFT code.", "At each structure's end our DFT code searched for a lower electronic state, with the net spin free. The atoms were held in that search, so it can miss a state that is lower only once they have moved. For the states that count it found none more than 0.03 eV lower.", "With r²SCAN+rVV10, VASP also relaxed the states that are stable or nearly so in a larger supercell, of 128 atoms whose images lie 17.4 Å apart, and corrected them likewise. That changed their energies by −0.04 eV at +1 and +0.14 eV at 0. In that cell they and the perfect crystal were last relaxed with four k-points in place of one, which by itself changed their energies by up to 0.01 eV, except that a state with a trapped or a widely spread carrier kept one, and takes that change from a state without it. HSE06 wasn't run in that cell, and its energies at those charges are given the same changes. Any other charge takes the change of the nearest one that was repeated.", "As the Fermi level rises through the gap, the defect's charge goes from +1 to 0. (+1/0) is shallow: no deeper state of its electron was found, and a hydrogen-like model with a calculated band mass of 0.17 free-electron masses binds it by under 0.01 eV. No negative state was found to be stable in the gap.", "Counting from the valence-band top, the study from r²SCAN+rVV10's energies, in the same gap, has (+1/0) shallow, under 0.01 eV from the conduction-band bottom by a hydrogen-like model.", "At a charge of +1, it has 4 Se at 2.69 to 2.71 Å and 4 Pb at 2.99 Å.", "The defect's own relaxation in HSE06 gained 0.01 eV at +1 and 0.01 eV at 0.", "Where Ag has a partly filled d or f shell, its levels are less sure, since its starting structures and spins come from semilocal functionals, and a hybrid too can misplace such a shell.", "A shallow level's depth isn't the hybrid's own, since the model takes the mass and permittivity that the study in r²SCAN used."], "on DD-RSH-CAM": ["Our DFT code then relaxed the perfect cell and two of the defect's structures in DD-RSH-CAM, on the same lattice but without dispersion forces. The perfect cell's atoms hardly moved. The valence-band top is the perfect cell's highest level, moved by DD-RSH-CAM's step from its k-point to the true top, and the gap of 0.5 eV is DD-RSH-CAM's by our DFT code. DD-RSH-CAM's share of exact exchange falls from 100% at short range to 6% at long range, which is the inverse of the crystal's electronic permittivity, and is half way between at 0.4 Å.", "At each structure's end our DFT code searched for a lower electronic state, with the net spin free. The atoms were held in that search, so it can miss a state that is lower only once they have moved. For the states that count it found none more than 0.03 eV lower.", "With r²SCAN+rVV10, VASP also relaxed the states that are stable or nearly so in a larger supercell, of 128 atoms whose images lie 17.4 Å apart, and corrected them likewise. That changed their energies by −0.04 eV at +1 and +0.14 eV at 0. In that cell they and the perfect crystal were last relaxed with four k-points in place of one, which by itself changed their energies by up to 0.01 eV, except that a state with a trapped or a widely spread carrier kept one, and takes that change from a state without it. DD-RSH-CAM wasn't run in that cell, and its energies at those charges are given the same changes. Any other charge takes the change of the nearest one that was repeated.", "As the Fermi level rises through the gap, the defect's charge goes from +1 to 0. (+1/0) is shallow: no deeper state of its electron was found, and a hydrogen-like model with a calculated band mass of 0.17 free-electron masses binds it by under 0.01 eV. No negative state was found to be stable in the gap.", "Counting from the valence-band top, the study from r²SCAN+rVV10's energies, in HSE06's gap of 0.7 eV, has (+1/0) shallow, under 0.01 eV from the conduction-band bottom by a hydrogen-like model.", "At a charge of +1, it has 4 Se at 2.70 to 2.73 Å and 4 Pb at 2.99 Å.", "The defect's own relaxation in DD-RSH-CAM gained 0.02 eV at +1 and 0.01 eV at 0.", "Where Ag has a partly filled d or f shell, its levels are less sure, since its starting structures and spins come from semilocal functionals, and a hybrid too can misplace such a shell.", "A shallow level's depth isn't the hybrid's own, since the model takes the mass and permittivity that the study in r²SCAN used."]}, "run_times": ["HSE06 single point, with a search for lower states, in our DFT code (54 atoms): 607 s on 8 vCPUs (AMD EPYC).", "HSE06 relaxation, with a search for lower states, in our DFT code, 3 runs (54 to 55 atoms): 148 to 455 s each on 8 vCPUs (AMD EPYC).", "HSE06 band edges of the host in our DFT code (2 atoms): 20 s on 16 vCPUs (Intel Xeon).", "DD-RSH-CAM single point, with a search for lower states, in our DFT code (54 atoms): 365 s on 8 vCPUs (AMD EPYC).", "DD-RSH-CAM relaxation, with a search for lower states, in our DFT code, 3 runs (54 to 55 atoms): 186 to 572 s each on 8 vCPUs (AMD EPYC).", "DD-RSH-CAM band edges of the host in our DFT code (2 atoms): 16 s on 16 vCPUs (Intel Xeon).", "HSE06 single point of a reference in our DFT code (1 atoms): 9 s on 8 vCPUs (AMD EPYC).", "r²SCAN+rVV10 single point, with a search for lower states, in our DFT code, 2 runs (54 to 55 atoms): 60 to 161 s each on 8 vCPUs (AMD EPYC, Intel Xeon).", "r²SCAN+rVV10 single point of a reference in our DFT code (1 atoms): 4 s on 8 vCPUs (AMD EPYC)."]}